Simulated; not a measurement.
{"formula": "SrCa2Pd7Pt2", "space_group": "R-3m", "property": "electric field gradients and quadrupole couplings", "method": {"name": "r²SCAN", "program": "our DFT code", "known_error": "These runs use's own PAW data, which differ from the ground state's."}, "notes": ["The gradients are for atoms at rest. Vzz is the tensor's principal value of largest size. A coupling is the size of eQVzz/h, for the isotope's tabulated quadrupole moment Q (Stone, IAEA, INDC(NDS)-0833, 2021). A site's number counts its element's sites in the structure's order.", "Spin–orbit coupling is left out, which can move the gradients at and beside Pt. In our tests it moved some heavy elements' by next to nothing, and Bi's in Bi₂Se₃ by over half.", "We haven't compared a gradient at Pt with measurement, so the known error doesn't cover it."], "caution": "Some of these results are doubtful; see the notes after them.", "structure": {"cell": {"a": 5.432, "c": 26.276}, "sites": [["Sr", "3a", 0, 0, 0], ["Ca", "6c", 0, 0, 0.1404], ["Pd", "3b", 0, 0, 0.5], ["Pd", "18h", 0.1652, 0.8348, 0.2491], ["Pt", "6c", 0, 0, 0.3327]], "relaxed_in": "r²SCAN", "starting_structure": "a calculated one from the Open Quantum Materials Database"}, "values": {"sites": {"Sr": {"Vzz_1e21_V_per_m2": 8.92, "asymmetry": 0.0, "isotope": "87Sr", "quadrupole_coupling_size_MHz": 65.8, "highest_NQR_line_MHz": 11.0}, "Ca": {"Vzz_1e21_V_per_m2": 0.56, "asymmetry": 0.0, "isotope": "43Ca", "quadrupole_coupling_size_MHz": 0.556, "highest_NQR_line_MHz": 0.119}, "Pd1": {"Vzz_1e21_V_per_m2": -6.6, "asymmetry": 0.0, "isotope": "105Pd", "quadrupole_coupling_size_MHz": 105, "highest_NQR_line_MHz": 31.6}, "Pd2": {"Vzz_1e21_V_per_m2": -5.78, "asymmetry": 0.39, "isotope": "105Pd", "quadrupole_coupling_size_MHz": 92.2, "highest_NQR_line_MHz": 26.9}, "Pt": {"Vzz_1e21_V_per_m2": -7.1, "asymmetry": 0.0, "Vzz_axis": "along c"}}}, "ground_state": {"method": "r²SCAN", "program": "our DFT code", "energy_above_hull_meV_per_atom": 76, "magnetic_order": "none"}, "notes_on_the_results": {"notes": ["By Löwdin's projections in our DFT code, Pt's d orbitals hold 9.11 electrons, and dxy + dx²−y² − (dxz + dyz)/2 − dz² is +0.22, with z along the axis of Vzz. These counts move charge from anions to cations, so they compare only between sites with like neighbours, and to about 0.03 electron. A positive imbalance makes Vzz more positive, but uneven p orbitals, which aren't counted, often outweigh it.", "The gradient at Pd1, Pd2 and Pt is what is left of large parts that cancel. In our repeats of gradients over 0.3 × 10²¹ V/m² that passed our other checks, our DFT code's and VASP's sizes differed by over a quarter at 3 of 36 sites of Pd.", "At Sr, Ca, Pd1 and Pd2, a coarser mesh of k-points may change the gradient by up to a quarter, or by 0.04 × 10²¹ V/m² where it is small."]}, "run_times": {"this_property": ["Our DFT code, r²SCAN single point with electric field gradients (12 atoms, 864 k-points): 46 s on 4 vCPUs (Intel Xeon).", "Our DFT code, r²SCAN single point with electric field gradients on a coarser k-mesh as a check (12 atoms, 500 k-points): 1.7 min on 4 vCPUs (Intel Xeon).", "Our DFT code, r²SCAN single point (12 atoms, 500 k-points): 30 s on 4 vCPUs (Intel Xeon).", "Together these used 12 vCPU-minutes."]}}